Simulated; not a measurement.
{"formula": "Cs2BO3", "space_group": "P6_3/mmc", "property": "effective masses", "method": {"name": "r²SCAN without spin–orbit coupling or phonons, as the bare bands' conductivity masses, averaged over each edge's carriers at 300 K", "program": "The DFT code and BoltzTraP2 26.3.1"}, "notes": ["A carrier's mass is the harmonic mean over directions.", "The distance to the next band is the least at one k-point, among the states within 0.1 eV of the edge.", "A density-of-states mass is that of one band with both spins which would hold as many carriers.", "The moments are held in their order, which a real crystal may have lost at 300 K. Another order, even of nearly the same energy, can halve or double a heavy mass.", "The remaining notes are on the crystal's structure and ground state.", "r²SCAN can choose the wrong magnetic order, or give one to a crystal that really has none."], "caution": "Some of these results are doubtful; see the notes after them.", "values": {"electron_mass_mₑ": 11, "electron_masses_by_direction_mₑ": {"in the ab plane": 9.2, "along c": 16}, "electron_density_of_states_mass_mₑ": 11, "effective_density_of_conduction_states_at_300_K_per_cm3": 8.7e+20, "conduction_bottom_at": "M", "distance_to_the_next_conduction_band_of_its_spin_eV": 0.0, "distance_to_the_conduction_bottom_of_the_other_spin_eV": 3.4, "hole_mass_mₑ": 9.0, "hole_masses_by_direction_mₑ": {"in the ab plane": 7.0, "along c": 22}, "hole_density_of_states_mass_mₑ": 9.4, "effective_density_of_valence_states_at_300_K_per_cm3": 7.2e+20, "valence_top_at": "Γ", "distance_to_the_next_valence_band_of_its_spin_eV": 0.0, "distance_to_the_valence_top_of_the_other_spin_eV": 0.31}, "structure": {"cell": {"a": 6.447, "c": 7.572}, "sites": [["Cs", "2a", 0, 0, 0], ["Cs", "2c", "1/3", "2/3", 0.25], ["B", "2d", "1/3", "2/3", 0.75], ["O", "6h", 0.7885, 0.577, 0.25]], "relaxed_in": "r²SCAN", "starting_structure": "a calculated one from the Alexandria database"}, "ground_state": {"method": "r²SCAN", "program": "dft", "energy_above_hull_meV_per_atom": 55, "magnetic_order": "ferromagnetic", "kind_of_order_is_decided_in_this_method": false}, "notes_on_the_results": {"notes": ["Two bands of one spin meet at the valence top, to within 5 meV.", "The gap of these bands, 1.11 eV, is well under HSE06's, 1.93, so their edges may be other states than the real ones, or have other shapes.", "The remaining notes are on the crystal's structure and ground state.", "The magnetic order is undecided, since the lowest states are too close to rank with confidence.", "The gap depends on the order: in r²SCAN and on the same k-points, another state, with opposed spins and no net moment, has a gap that is 0.08 eV wider.", "Where a spin is spread over several atoms, as here, the gap in r²SCAN was typically about half of HSE06's in our tests."], "on_the_method": {"known_error": "We have no test on magnets or on bands as narrow as its electrons' and holes', whose masses depend strongly on the functional, and whose real carriers often hop as small polarons."}}, "run_times": {"this_property": ["r²SCAN single point with band energies, 4 runs (12 atoms, 180 k-points, spin-polarised): from 6 s (bands at 32 k-points) to 31 s (bands at 320 k-points) on 16 vCPUs, summing to 75 s.", "r²SCAN single point with band energies (12 atoms, 180 k-points, bands at 12 k-points, spin-polarised): 17 s on 4 vCPUs (Intel Xeon).", "BoltzTraP2, band interpolation and Boltzmann transport (12 atoms, 14 bands, 160 irreducible k-points): 5 s on 4 vCPUs (AMD EPYC).", "Together these used 21 vCPU-minutes."]}}